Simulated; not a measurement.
{"formula": "Rb3Ce2ThTe6", "space_group": "C2/m", "property": "band gap", "method": {"name": "HSE06, without phonons or spin–orbit coupling", "program": "dft", "known_error": "In our tests HSE06 left no gap in two magnets that are measured to have one of about 1 eV or more."}, "notes": ["The calculation keeps the crystal's symmetry, so it could miss a gap that needs orbitals or charges to order, or atoms to pair.", "The remaining notes are on the crystal's structure and ground state.", "r²SCAN leaves the 4f electron of trivalent Ce at the Fermi level, which can make an insulator a metal. A partly filled 4f shell has several states in r²SCAN, and a calculation can end in one that is up to 0.1 eV per atom above the lowest.", "r²SCAN+rVV10 can give a metal moments that are too large, or that the real one lacks, and can choose the wrong order."], "caution": "The crystal's structure or ground state is in some doubt; see the notes after the results.", "structure": {"cell": {"a": 8.026, "b": 13.887, "c": 8.872, "beta": 107.54}, "sites": [["Rb", "2a", 0, 0, 0], ["Rb", "4g", 0, 0.3307, 0], ["Ce", "4h", 0, 0.1663, 0.5], ["Th", "2d", 0, 0.5, 0.5], ["Te", "4i", 0.2448, 0, 0.7112], ["Te", "8j", 0.2329, 0.3368, 0.7101]], "relaxed_in": "r²SCAN+rVV10", "starting_structure": "a calculated one from the Alexandria database"}, "values": {"band_gap_eV": 0.0}, "ground_state": {"method": "r²SCAN+rVV10", "program": "dft", "energy_above_hull_meV_per_atom": 12, "band_gap_eV": 0.0, "band_gap_with_spin_orbit_eV": 0.0, "magnetic_order": "antiferromagnetic", "kind_of_order_is_decided_in_this_method": false}, "notes_on_the_results": {"notes": ["The remaining notes are on the crystal's structure and ground state.", "The magnetic order is undecided, since the lowest states are too close to rank with confidence.", "The ground state's Fermi level lies about 0.2 eV above a gap of about 0.5 eV, with 2 electrons between them for every 24 atoms."]}, "run_times": {"this_property": ["HSE06 single point with band energies, 2 runs (24 atoms, 9 k-points, bands at 9 k-points, spin-polarised): 16 to 24 min each on 32 vCPUs (Intel Xeon).", "PBEsol+U single point, 2 runs (24 atoms, 4 k-points, spin-polarised): 57 s to 9.6 min each on 4 vCPUs (Intel Xeon).", "PBEsol+U search for the lowest filling of the orbitals (24 atoms, 4 k-points, spin-polarised, light settings): 2.4 min on 4 vCPUs (Intel Xeon).", "Together these used 22 vCPU-hours."]}}